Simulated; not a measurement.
{"formula": "RaAsH", "space_group": "R3m", "property": "relaxed structure and formation energy", "method": {"name": "r²SCAN+rVV10", "program": "dft", "known_error": "On compounds with a large volume per atom in our tests, it missed measured formation enthalpies by 0.06 eV per atom and volumes by 1.7% on average."}, "notes": ["The values with spin–orbit coupling rest on a further run, with no atom moved. All the others leave it out.", "The hull is built from a list of measured and predicted phases of these elements, in the same method. Most of those were relaxed by a learned potential and then loosely by DFT, which in a few left the potential's cell as it was.", "The formation energy leaves out zero-point energy, which matters with so much hydrogen.", "The formation energy is relative to bcc Ra, grey As and H₂ molecules.", "Our list of phases has no other structure of this formula, so none was compared.", "Nearly all the compounds of Ra from which the hull is built are copies of like elements' compounds, so a missing competing phase is likelier than usual.", "Radium has no stable isotope, so this crystal is radioactive.", "The gap in r²SCAN+rVV10 is typically 20 to 30% too narrow, by our tests.", "With spin–orbit coupling a gap in r²SCAN+rVV10 is usually too narrow, so it needn't be nearer the real one than the gap without."], "values": {"formation_energy_eV_per_atom": -0.824, "energy_above_hull_meV_per_atom": 0, "cohesive_energy_eV_per_atom": 3.18, "band_gap_eV": 1.13, "gap_is_direct": false, "least_direct_gap_eV": 1.44, "density_g_per_cm3": 5.92, "volume_Å3_per_atom": 28.24, "magnetic_order": "none", "formation_energy_with_spin_orbit_eV_per_atom": -0.824, "band_gap_with_spin_orbit_eV": 0.98, "least_direct_gap_with_spin_orbit_eV": 1.27, "dimensions_of_bonding": 3, "is_polar": true, "nearest_neighbours_Å": {"As–H": 1.54, "Ra–H": 2.99}, "neighbours": {"Ra": "3 H at 2.99 Å and 6 As (3 at 3.48 and 3 at 3.52 Å)", "As": "1 H at 1.54 Å and 6 Ra (3 at 3.48 and 3 at 3.52 Å)", "H": "1 As at 1.54 Å and 3 Ra at 2.99 Å"}, "lowest_mixture_of_other_formulas": [{"formula": "Ra3As4", "space_group": "Fdd2", "share_of_atoms": 0.583, "formation_energy_eV_per_atom": -1.081, "structure_is_by_analogy": true}, {"formula": "RaH2", "space_group": "Pnma", "share_of_atoms": 0.25, "formation_energy_eV_per_atom": -0.56, "structure_is_by_analogy": true}, {"formula": "H2", "space_group": "I4/mmm", "share_of_atoms": 0.167, "formation_energy_eV_per_atom": -0.004, "structure_is_from": "the Materials Project"}], "energy_above_that_mixture_meV_per_atom": -53}, "structure": {"cell": {"a": 5.163, "c": 11.01}, "sites": [["Ra", "3a", 0, 0, 0], ["As", "3a", 0, 0, 0.4964], ["H", "3a", 0, 0, 0.3562]], "relaxed_in": "r²SCAN+rVV10", "before_relaxation": {"source": "a guess, made by putting other elements into another crystal's structure, with its cell estimated from like compounds, by learned potentials and a fit to DFT's volumes", "space_group": "R3m", "cell": {"a": 5.186, "c": 11.161}, "sites": [["Ra", "3a", 0, 0, 0], ["As", "3a", 0, 0, 0.4921], ["H", "3a", 0, 0, 0.3528]]}}, "notes_on_the_results": {"notes": ["DFT reaches this structure both by itself and after a learned potential has taken the relaxation's first steps. No distortion of lower symmetry was looked for, except any that an order of spins or orbitals brings, so the crystal may be unstable against one.", "Through its 3 H, Ra shares corners with 6 Ra (Ra–H–Ra 119°). That count leaves out As.", "The relaxed crystal is itself among the listed phases, one built by analogy with a form of BaAsH.", "No moments survive from a start with parallel spins.", "The band gap is indirect, from Γ to the zone-boundary point k = (0, 0.5, 1). The least direct gap lies at the zone-boundary point k = (0, 0.5, 1). Here k is in the reciprocal axes of the conventional cell."]}, "run_times": {"relaxation_and_ground_state": ["The learned potential PET-MAD, first guess at the structure, which DFT may not use (3 atoms): 11 s on 4 vCPUs (AMD EPYC).", "r²SCAN+rVV10 single point, 4 runs (3 atoms): from 5 s (80 k-points) to 23 s (98 k-points, spin-polarised) on 4 vCPUs (AMD EPYC), summing to 60 s.", "r²SCAN+rVV10 relaxation, 3 runs (3 atoms): from 14 s (98 k-points, 2 steps) to 49 s (5×5×5 k-mesh, 9 steps) on 4 vCPUs (AMD EPYC), summing to 83 s.", "r²SCAN+rVV10 single point with band energies, 2 runs (3 atoms, 98 k-points): 8 s (bands at 21 k-points) and 12 s (bands at 91 k-points) on 4 vCPUs (AMD EPYC).", "r²SCAN+rVV10+SOC single point with band energies (3 atoms, 80 k-points, bands at 10 k-points): 12 s on 4 vCPUs (AMD EPYC).", "r²SCAN+rVV10+SOC single point with band energies (3 atoms, 80 k-points, with a search for the band edges over many further k-points): 17 s on 16 vCPUs (AMD EPYC).", "Together these used 17 vCPU-minutes."]}}